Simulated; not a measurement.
{"formula": "C24H32Cl2N8O2Pt", "space_group": "P-1", "property": "electric field gradients and quadrupole couplings", "method": {"name": "r²SCAN+rVV10", "program": "dft", "known_error": "In our tests on 74 crystals, 83 quadrupole couplings of various elements lay typically 10% from the measured ones, and within 25% four times in five, though small ones can be far off."}, "notes": ["The gradients are for atoms at rest. Vzz is the tensor's principal value of largest size. A coupling is the size of eQVzz/h, for the isotope's tabulated quadrupole moment Q (Stone, IAEA, INDC(NDS)-0833, 2021). A site's number counts its element's sites in the structure's order.", "Spin–orbit coupling is left out, which can move the gradients at and beside Pt. In our tests it moved some heavy elements' by next to nothing, and Bi's in Bi₂Se₃ by over half.", "Our tests had no ²H, and no ¹⁴N in a molecule. Where water or a CH₃, NH₃ or NH₄ group turns, a measured coupling is an average, and can be far smaller.", "The remaining notes are on the crystal's structure and ground state.", "In a crystal of molecules, the gap in r²SCAN+rVV10 was typically 35 to 45% narrower than by G₀W₀ in our tests.", "With spin–orbit coupling a gap in r²SCAN+rVV10 is usually too narrow, so it needn't be nearer the real one than the gap without."], "caution": "Some of these results are doubtful; see the notes after them.", "values": {"sites": {"N1": {"Vzz_1e21_V_per_m2": 2.7, "asymmetry": 0.09, "isotope": "14N", "quadrupole_coupling_size_MHz": 1.33, "highest_NQR_line_MHz": 1.03}, "N2": {"Vzz_1e21_V_per_m2": -9.56, "asymmetry": 0.55, "isotope": "14N", "quadrupole_coupling_size_MHz": 4.72, "highest_NQR_line_MHz": 4.19}, "N3": {"Vzz_1e21_V_per_m2": 12.1, "asymmetry": 0.68, "isotope": "14N", "quadrupole_coupling_size_MHz": 5.96, "highest_NQR_line_MHz": 5.48}, "N4": {"Vzz_1e21_V_per_m2": -11.5, "asymmetry": 0.05, "isotope": "14N", "quadrupole_coupling_size_MHz": 5.69, "highest_NQR_line_MHz": 4.34}, "H1": {"Vzz_1e21_V_per_m2": 2.89, "asymmetry": 0.05, "isotope": "2H", "quadrupole_coupling_size_MHz": 0.199, "highest_NQR_line_MHz": 0.152}, "H2": {"Vzz_1e21_V_per_m2": 2.74, "asymmetry": 0.01, "isotope": "2H", "quadrupole_coupling_size_MHz": 0.19, "highest_NQR_line_MHz": 0.143}, "H3": {"Vzz_1e21_V_per_m2": 2.78, "asymmetry": 0.05, "isotope": "2H", "quadrupole_coupling_size_MHz": 0.192, "highest_NQR_line_MHz": 0.147}, "H4": {"Vzz_1e21_V_per_m2": 2.83, "asymmetry": 0.03, "isotope": "2H", "quadrupole_coupling_size_MHz": 0.196, "highest_NQR_line_MHz": 0.148}, "H5": {"Vzz_1e21_V_per_m2": 2.7, "asymmetry": 0.02, "isotope": "2H", "quadrupole_coupling_size_MHz": 0.187, "highest_NQR_line_MHz": 0.141}, "H6": {"Vzz_1e21_V_per_m2": 2.92, "asymmetry": 0.07, "isotope": "2H", "quadrupole_coupling_size_MHz": 0.202, "highest_NQR_line_MHz": 0.155}, "H7": {"Vzz_1e21_V_per_m2": 3.45, "asymmetry": 0.08, "isotope": "2H", "quadrupole_coupling_size_MHz": 0.238, "highest_NQR_line_MHz": 0.183}, "H8": {"Vzz_1e21_V_per_m2": 2.72, "asymmetry": 0.03, "isotope": "2H", "quadrupole_coupling_size_MHz": 0.188, "highest_NQR_line_MHz": 0.142}, "H9": {"Vzz_1e21_V_per_m2": 3.74, "asymmetry": 0.18, "isotope": "2H", "quadrupole_coupling_size_MHz": 0.259, "highest_NQR_line_MHz": 0.206}, "H10": {"Vzz_1e21_V_per_m2": 2.88, "asymmetry": 0.06, "isotope": "2H", "quadrupole_coupling_size_MHz": 0.199, "highest_NQR_line_MHz": 0.152}, "H11": {"Vzz_1e21_V_per_m2": 2.73, "asymmetry": 0.03, "isotope": "2H", "quadrupole_coupling_size_MHz": 0.189, "highest_NQR_line_MHz": 0.143}, "H12": {"Vzz_1e21_V_per_m2": 2.75, "asymmetry": 0.05, "isotope": "2H", "quadrupole_coupling_size_MHz": 0.19, "highest_NQR_line_MHz": 0.145}, "H13": {"Vzz_1e21_V_per_m2": 2.82, "asymmetry": 0.03, "isotope": "2H", "quadrupole_coupling_size_MHz": 0.195, "highest_NQR_line_MHz": 0.148}, "H14": {"Vzz_1e21_V_per_m2": 3.45, "asymmetry": 0.17, "isotope": "2H", "quadrupole_coupling_size_MHz": 0.239, "highest_NQR_line_MHz": 0.189}, "H15": {"Vzz_1e21_V_per_m2": 2.76, "asymmetry": 0.04, "isotope": "2H", "quadrupole_coupling_size_MHz": 0.19, "highest_NQR_line_MHz": 0.145}, "H16": {"Vzz_1e21_V_per_m2": 2.85, "asymmetry": 0.05, "isotope": "2H", "quadrupole_coupling_size_MHz": 0.197, "highest_NQR_line_MHz": 0.151}, "Pt": {"Vzz_1e21_V_per_m2": null}, "C1": {"Vzz_1e21_V_per_m2": 3.18, "asymmetry": 0.01}, "C2": {"Vzz_1e21_V_per_m2": 1.17, "asymmetry": 0.3}, "C3": {"Vzz_1e21_V_per_m2": 3.13, "asymmetry": 0.13}, "C4": {"Vzz_1e21_V_per_m2": 2.96, "asymmetry": 0.19}, "C5": {"Vzz_1e21_V_per_m2": -1.29, "asymmetry": 0.98}, "C6": {"Vzz_1e21_V_per_m2": -3.81, "asymmetry": 0.38}, "C7": {"Vzz_1e21_V_per_m2": 3.11, "asymmetry": 0.07}, "C8": {"Vzz_1e21_V_per_m2": 2.31, "asymmetry": 0.58}, "C9": {"Vzz_1e21_V_per_m2": 2.93, "asymmetry": 0.1}, "C10": {"Vzz_1e21_V_per_m2": 1.27, "asymmetry": 0.5}, "C11": {"Vzz_1e21_V_per_m2": 3.51, "asymmetry": 0.18}, "C12": {"Vzz_1e21_V_per_m2": -0.55, "asymmetry": 0.78}, "O": {"Vzz_1e21_V_per_m2": 17.7, "asymmetry": 0.6, "isotope": "17O", "quadrupole_coupling_size_MHz": 10.9, "highest_NQR_line_MHz": 3.09}, "Cl": {"Vzz_1e21_V_per_m2": 20.6, "asymmetry": 0.15, "Vzz_axis": "towards a neighbouring Pt", "isotope": "35Cl", "quadrupole_coupling_size_MHz": 40.7, "highest_NQR_line_MHz": 20.4}}}, "structure": {"cell": {"a": 7.989, "b": 8.459, "c": 10.524, "alpha": 96.96, "beta": 103.78, "gamma": 99.81}, "sites": [["N", "2i", 0.1513, 0.864, 0.099], ["N", "2i", 0.299, 0.261, 0.3229], ["N", "2i", 0.3415, 0.7169, 0.2635], ["N", "2i", 0.3512, 0.3119, 0.4524], ["H", "2i", 0.0056, 0.9483, 0.6601], ["H", "2i", 0.046, 0.4283, 0.1363], ["H", "2i", 0.0772, 0.3093, 0.4998], ["H", "2i", 0.0703, 0.5322, 0.7424], ["H", "2i", 0.1206, 0.4571, 0.8936], ["H", "2i", 0.153, 0.5771, 0.4202], ["H", "2i", 0.1688, 0.8718, 0.1988], ["H", "2i", 0.1831, 0.8181, 0.86], ["H", "2i", 0.1946, 0.3021, 0.2744], ["H", "2i", 0.3179, 0.0905, 0.7415], ["H", "2i", 0.3492, 0.704, 0.8981], ["H", "2i", 0.328, 0.3499, 0.7645], ["H", "2i", 0.3392, 0.4861, 0.6495], ["H", "2i", 0.382, 0.2299, 0.2689], ["H", "2i", 0.4982, 0.5229, 0.8073], ["H", "2i", 0.4562, 0.0131, 0.348], ["Pt", "1a", 0, 0, 0], ["C", "2i", 0.0596, 0.7536, 0.5346], ["C", "2i", 0.0825, 0.5597, 0.8486], ["C", "2i", 0.1059, 0.8992, 0.6243], ["C", "2i", 0.188, 0.6907, 0.4892], ["C", "2i", 0.2194, 0.7177, 0.9086], ["C", "2i", 0.2319, 0.7621, 0.0517], ["C", "2i", 0.2809, 0.9803, 0.6685], ["C", "2i", 0.3642, 0.7733, 0.5305], ["C", "2i", 0.4092, 0.9186, 0.6211], ["C", "2i", 0.4167, 0.4304, 0.7241], ["C", "2i", 0.4682, 0.6621, 0.3338], ["C", "2i", 0.4977, 0.7061, 0.4772], ["O", "2i", 0.3331, 0.6783, 0.1262], ["Cl", "2i", 0.2495, 0.1861, 1.001]], "relaxed_in": "r²SCAN+rVV10", "starting_structure": "a measured one from the Crystallography Open Database"}, "ground_state": {"method": "r²SCAN+rVV10", "program": "dft", "energy_above_hull_meV_per_atom": 264, "magnetic_order": "none"}, "notes_on_the_results": {"notes": ["In 10²¹ V/m², Vzz comes out as −15.9 (asymmetry 0.27) at Pt. That isn't given as a value, since it's what is left of large parts that cancel, on which our codes have disagreed.", "By Löwdin's projections, Cl's p orbital along the axis of Vzz holds 1.61 electrons, and the two across it 1.96 each on average. These counts move charge from anions to cations, so they compare only between sites with like neighbours, and to about 0.03 electron. In our tests such counts followed large changes of a gradient, but not always those of about 10%.", "Where the asymmetry is near 1, Vzz's sign and axis say little."]}, "run_times": {"this_property": ["r²SCAN+rVV10 single point with electric field gradients (69 atoms, 72 k-points): 33 s on 16 vCPUs (AMD EPYC).", "r²SCAN+rVV10 single point (69 atoms, 72 k-points): 57 s on 16 vCPUs (Intel Xeon).", "Together these used 24 vCPU-minutes."]}}